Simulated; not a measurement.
{"formula": "ZnAu2SiTe4", "space_group": "I-42m", "property": "band gap", "method": {"name": "HSE06, without phonons or spin–orbit coupling, but for the values that name the coupling", "program": "dft"}, "notes": ["The change that spin–orbit coupling makes to the gap is from HSE06 made self-consistent with it.", "In our tests on 16 gaps under 4 eV, HSE06 with the coupling was 0.2 eV narrower than measured on average, and it can be 1 eV narrower in an ionic crystal."], "caution": "Some of these results are doubtful; see the notes after them.", "values": {"band_gap_eV": 0.25, "gap_type": "direct", "valence_top_at": "Γ", "conduction_bottom_at": "Γ", "least_direct_gap_eV": 0.25, "band_gap_with_spin_orbit_eV": 0.0}, "structure": {"cell": {"a": 6.099, "c": 12.438}, "sites": [["Au", "4d", 0, 0.5, 0.25], ["Zn", "2a", 0, 0, 0], ["Si", "2b", 0, 0, 0.5], ["Te", "8i", 0.2416, 0.2416, 0.3803]], "relaxed_in": "r²SCAN+rVV10", "starting_structure": "a guess, made by putting other elements into a known structure and scaling its cell"}, "ground_state": {"method": "r²SCAN+rVV10", "program": "dft", "energy_above_hull_meV_per_atom": 103, "band_gap_eV": 0.0, "band_gap_with_spin_orbit_eV": 0.0, "magnetic_order": "none"}, "notes_on_the_results": {"notes": ["With the coupling, any gap is under 0.05 eV.", "The remaining notes are on the crystal's structure and ground state.", "The ground state's bands, in r²SCAN+rVV10, touch or overlap only slightly, and that functional can close a real gap."], "on_the_method": {"known_error": "In our tests on 27 semiconductors to which it gave under 1 eV, HSE06 missed the measured gap by 0.2 eV on average."}}, "run_times": {"this_property": ["HSE06 single point with band energies, 3 runs (8 atoms, 75 k-points): from 42 s (bands at 4 k-points) to 47 s (bands at 3 k-points) on 16 vCPUs (AMD EPYC), summing to 2.2 min.", "HSE06+SOC single point with band energies, 4 runs (8 atoms, 75 k-points): from 3.7 min to 4.8 min (both of those: bands at 3 k-points) on 32 vCPUs (AMD EPYC), summing to 17 min.", "Together these used 9.5 vCPU-hours."]}}